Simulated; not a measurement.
{"formula": "MnPS3", "space_group": "P2_1/c", "property": "magnetic ground state among collinear orders", "method": {"name": "r²SCAN", "program": "dft", "known_error": "On insulators without a U in our tests, it told rightly whether a magnet has a net moment or is an antiferromagnet in 124 of 135, missed measured ordered moments by 0.4 μB on average, and gave an order to 9 of 22 that really have none. Its competing phases and elements may have used any of our builds. Put on one zero, their energies agreed within 0.13 meV per atom in nine of ten, but about one magnetic run in fifty ended in another state."}, "notes": ["The moments are spins alone, and a site's is that within a sphere whose radius is about 0.4 of its atom's shortest bond."], "caution": "Some of these results are doubtful; see the notes after them.", "structure": {"cell": {"a": 6.437, "b": 5.841, "c": 12.31, "beta": 115.16}, "sites": [["Mn", "4e", 0.1909, 0.0148, 0.1664], ["P", "4e", 0.3465, 0.5668, 0.4213], ["S", "4e", 0.1509, 0.2032, 0.8301], ["S", "4e", 0.1625, 0.746, 0.4912], ["S", "4e", 0.4891, 0.7374, 0.8342]], "relaxed_in": "r²SCAN", "starting_structure": "a calculated one from the Open Quantum Materials Database"}, "values": {"magnetic_order": "antiferromagnetic", "kind_of_order_is_decided_in_this_method": true, "net_moment_μB_per_formula_unit": 0.0, "site_moments_μB": {"Mn": [4.31, -4.31]}, "list_of_orders": [{"order": "the ground state's order (spins opposed in all of the Mn–Mn pairs at 3.78 Å, all at 4.67 Å and all at 4.82 Å)", "energy_meV_per_magnetic_atom": -46}, {"order": "spins opposed in none of the Mn–Mn pairs at 3.78 Å, all at 4.67 Å and all at 4.82 Å", "energy_meV_per_magnetic_atom": -36}, {"order": "spins opposed in all of the Mn–Mn pairs at 3.78 Å, half at 4.67 Å and half at 4.82 Å", "energy_meV_per_magnetic_atom": -30}, {"order": "spins opposed in none of the Mn–Mn pairs at 3.78 Å, none at 4.67 Å and all at 4.82 Å", "energy_meV_per_magnetic_atom": -27}, {"order": "parallel spins", "energy_meV_per_magnetic_atom": 0}]}, "ground_state": {"method": "r²SCAN", "program": "dft", "energy_above_hull_meV_per_atom": 40}, "notes_on_the_results": {"notes": ["By their coarse meshes of k-points, the list's energies can be several meV off.", "The crystal lies 40 meV per atom above another structure of this formula, one from the Materials Project in space group C2/m.", "Spins are opposed in all of the Mn–Mn pairs at 3.78 Å and in all at 4.65 Å. The spins form alternating (100) layers, 2.2 to 3.6 Å apart.", "This is the lowest state found from 14 collinear starts. The list's distances and energies, per Mn, are from rougher runs with fewer k-points, on the structure relaxed from parallel spins. With the two compared states relaxed and with the full k-points, this state lies 48 meV per Mn below parallel spins. The list leaves out further states, from −26 up.", "Without a U, the gap in r²SCAN of a compound with moments on an open d shell can be several times too narrow."]}}